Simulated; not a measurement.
{"material": "amorphous Si₀.₅Zr₀.₅O₁.₇₁N₀.₁₉ on 4H-SiC", "family": "amorphous insulators on GaN and silicon carbide", "design": {"channel": "4H-SiC", "host": "Zr", "guest": "Si", "share": 0.5, "nitrogen": 0.1}, "what": "band alignment of amorphous Si₀.₅Zr₀.₅O₁.₇₁N₀.₁₉ on 4H-SiC(0001)", "method": "The line-up is the mean of 10 stacks in r²SCAN, and the insulator's edges are the median of 6 vibrating cells in dielectric-dependent PBE0. All were quenched with the learned potential PET-MAD. The channel's edges are HSE06's, with spin–orbit coupling. The code is our DFT code, but for the channel's lattice and spin–orbit shift and the permittivity, which are VASP's. The interfaces are abrupt, with no interlayer. A stack has a gap if r²SCAN gives it over 0.3 eV at its one k-point. The others are averaged in, and the barriers are unsound if they are the majority. The optical permittivity is from r²SCAN in VASP.", "check_against_measurements": {"summary": "Barriers for holes were compared with 18 photoemission values from three groups, mostly of simple oxides on GaN. A change of insulator within one group's values was 0.63 eV off, against 1.03 eV for predicting no change, but among the metal oxides alone it was hardly better than predicting no change. Barriers for electrons failed the same check (1.6 eV off, no better than no change), and oxynitrides, the interface's own dipole and the other properties are unchecked.", "properties": {"barrier for holes": {"bar": "missed, with an error in a change of 0.63 eV, where 0.5 was allowed and predicting no change gives 1.03", "least_change_taken_as_resolved": "0.65 eV"}}, "failed": {"barrier for electrons": "an error in a change of 1.63 eV, against a bar of 0.50 and 1.60 for predicting no change"}}, "known_limit": "Against 12 measured cases on GaN and SiC, ten of this method's conduction edges were within about 0.8 eV, as often high as low. MgO's was about 3 eV too low, and that of an oxide of Al and Ti 1.5 eV too high. So a change in the barrier for electrons between insulators was no better than predicting none.", "caveats": ["By our own rule, a cell is partly crystallised if its cations' strongest Bragg peak is over half a perfect crystal's. Glassy ones have 0.15 to 0.4 of it, and some lie between.", "The hybrid's gaps of these glasses can miss those of real films by about 2 eV either way. Silica's is 9.9 eV against a measured 8.9 (Afanas'ev and Stesmans, 2000), and MgO's barriers on GaN are 2.3 eV for holes and 0.1 for electrons, against a measured 1.2 and 2.8 (Supardan and colleagues, 2019)."], "against_photoemission": "This very pair wasn't compared. In the check's SiO₂ on 4H-SiC, the insulator's conduction edge over the channel's valence edge is 0.13 eV above one group's measured value, and the barrier for holes is 0.88 eV above one group's measured value. Nitrogen moves the valence edge, and this design may miss by another amount.", "percent_of_stacks_with_a_gap": 100.0, "channel_gap_ev": 3.137, "values": {"electron_barrier_ev": 1.308, "hole_barrier_ev": 1.624, "insulator_gap_ev": 6.069, "density_g_cm3": 3.664, "optical_permittivity": 3.333}, "standard_errors_of_sampling": {"electron_barrier_ev": 0.141, "hole_barrier_ev": 0.118, "insulator_gap_ev": 0.148, "density_g_cm3": 0.056, "optical_permittivity": 0.066}, "partly_crystallised_but_counted_with_the_rest": {"stacks": "0 of 10", "cells_of_the_glass": "0 of 6"}, "definitions": "The barrier for holes is the channel's valence edge less the insulator's, and that for electrons is the insulator's conduction edge less the channel's. By our own rule, the glass's valence edge passes over one filled level for every 20 anions, which in oxides usually puts it 0.2 to 0.7 eV under the highest, and with nitrogen can put it further. Its conduction edge passes over up to as many empty levels that are spread over fewer than ten atoms.", "run_times": ["r²SCAN and HSE06 on the channel's crystal in our DFT code (8 atoms): 8 s on 16 vCPUs (Intel Xeon).", "melt, quench and vibrations of the glass with PET-MAD, 6 runs (110 atoms): 989 to 2,189 s each on 4 vCPUs (AMD EPYC, Intel Xeon).", "r²SCAN relaxation of the glass in our DFT code, 6 runs (110 atoms): 156 to 483 s each on 16 vCPUs (AMD EPYC).", "levels of the glass in our DFT code, once with HSE06 and twice with dielectric-dependent PBE0, 6 runs (110 atoms): 229 to 581 s each on 16 vCPUs (AMD EPYC, Intel Xeon).", "melt and quench of the insulator on the channel with PET-MAD, 10 runs (284 atoms): 714 to 1,800 s each on 16 vCPUs (AMD EPYC, Intel Xeon).", "r²SCAN relaxation of the stack in our DFT code, 10 runs (380 atoms): 240 to 315 s each on 16 vCPUs (AMD EPYC)."]}